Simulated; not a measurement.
{"material": "amorphous As₃₄Ge₁₅Se₅₁", "nominal_atomic_percent": {"As": 34.0, "Ge": 15.0, "Se": 51.0}, "how_its_cells_were_made": "A learned potential (a NEP) cooled 6 melts of about 100 atoms (starting temperature 1200 K) at 0.7 K/ps, under 0.3 GPa, and another, PET-MAD, annealed them. VASP, in r²SCAN+rVV10 without spin, then relaxed each glass's atoms and volume at 0 K. The melts were cooled under a load, which was chosen to bring six trial glasses near their measured densities. So fast a quench leaves more disorder than a real glass has, and the composition may really crystallise or unmix.", "cell": "Number 6 of 6. One cell's values scatter about the glass's.", "atoms_in_the_cell": {"As": 34, "Ge": 15, "Se": 51}, "structure": {"method": "A learned potential's quench, last relaxed in r²SCAN+rVV10 by our DFT code.", "cubic_cell_side_angstrom": 14.18, "positions_angstrom": {"As": [[2.59, 14.02, 2.4], [14.15, 9.84, 11.39], [9.96, 1.5, 3.15], [9.56, 12.79, 1.89], [0.85, 0.97, 7.24], [12.42, 6.99, 9.12], [2.87, 9.89, 1.4], [11.06, 1.84, 0.94], [1.33, 1.89, 1.92], [12.63, 11.77, 11.54], [4.36, 6.24, 0.42], [10.78, 10.93, 10.08], [2.53, 1.86, 9.02], [1.47, 13.92, 4.97], [12.8, 6.54, 3.07], [10.06, 8.5, 3.79], [5.26, 7.55, 11.06], [9.25, 6.56, 2.42], [1.84, 6.3, 4.64], [4.56, 10.1, 13.67], [13.56, 4.95, 9.98], [9.07, 1.69, 8.84], [13.97, 1.24, 3.9], [12.98, 0.84, 8.62], [12.54, 7.94, 11.41], [9.45, 10.48, 0.91], [13.75, 9.64, 13.87], [11.14, 4.95, 2.13], [3.72, 13.33, 0.1], [12.02, 4.74, 11.97], [4.94, 10.88, 7.02], [8.95, 3.13, 0.34], [11.53, 9.84, 2.2], [0.23, 2.95, 5.83]], "Ge": [[13.41, 11.68, 6.78], [6.62, 1.51, 8.95], [13.43, 8.15, 6.07], [1.0, 5.86, 13.28], [7.72, 4.88, 9.03], [5.01, 5.32, 3.69], [6.06, 7.33, 6.61], [4.44, 4.34, 7.01], [1.69, 0.8, 12.48], [9.27, 2.75, 11.1], [6.32, 12.98, 6.47], [5.52, 12.9, 2.91], [7.28, 12.33, 9.69], [14.13, 12.99, 9.92], [7.38, 7.84, 13.63]], "Se": [[8.98, 3.63, 7.48], [7.09, 9.04, 11.61], [1.96, 12.96, 11.31], [12.17, 6.25, 5.4], [3.89, 6.84, 7.26], [5.87, 4.71, 1.57], [7.81, 2.13, 2.22], [11.88, 9.89, 6.45], [9.08, 12.24, 11.25], [1.05, 11.31, 0.71], [4.51, 0.78, 3.44], [0.32, 7.64, 8.1], [6.56, 9.53, 5.84], [6.12, 5.89, 12.8], [0.93, 11.43, 8.36], [0.89, 8.61, 4.46], [3.67, 7.24, 3.34], [6.07, 13.03, 0.61], [11.55, 2.37, 11.68], [3.42, 8.41, 12.34], [6.01, 8.92, 1.05], [4.04, 11.02, 3.24], [7.9, 1.81, 12.79], [5.94, 14.1, 10.57], [2.84, 4.54, 13.98], [10.42, 9.0, 11.48], [1.18, 6.28, 10.98], [13.55, 4.26, 13.75], [3.49, 3.81, 4.63], [5.5, 1.06, 6.85], [11.81, 13.34, 7.35], [0.15, 0.62, 0.14], [5.79, 3.6, 9.79], [10.79, 3.57, 4.06], [9.59, 7.32, 0.12], [8.35, 12.69, 7.64], [1.01, 2.4, 10.85], [7.62, 7.16, 8.42], [8.23, 9.73, 2.86], [7.4, 12.83, 4.35], [0.32, 11.85, 4.69], [9.1, 5.14, 10.95], [12.37, 2.98, 7.01], [2.29, 4.07, 8.21], [0.79, 7.71, 0.6], [6.95, 5.8, 5.01], [0.53, 5.08, 2.96], [5.54, 10.66, 9.33], [10.68, 13.83, 0.04], [3.84, 1.34, 13.34], [11.39, 12.01, 3.27]]}}, "density": {"method": "The volume that VASP's r²SCAN+rVV10 gave after the learned potential's quench.", "known_error": "It was about 4% under the measured density in 32 chalcogenide glasses and films.", "g_per_cm3": 4.46}, "thermal_conductivity": {"method": "Calculated by the harmonic theory of Allen and Feldman, in r²SCAN+rVV10 without spin, by our plane-wave PAW DFT code. That relaxed the cell's atoms again at its volume, to 0.003 eV/Å, and found its force constants by perturbation theory, at 300 eV and Γ. They were interpolated to 4×4×4 wavevectors, with the long-ranged forces of the Born charges. A mode's diffusivity sums its couplings to the others by the heat flux, and we gave that sum's delta function a Gaussian's standard deviation of 0.41 meV, which is four spacings of the lower half of the modes. The modes have Bose–Einstein statistics, and the structure is frozen at every temperature. Anharmonicity, the long free paths of sound waves, any electrons' heat and a film's interfaces are left out.", "known_error": "It usually reads low, and it failed its check on changes. For about 35 chalcogenide glasses and films at room temperature, it gave a median of about 0.75 of the measured value, and 0.6 to 1.15 for eight in ten. Most bulk selenides read about 0.7, as did Ge₂Sb₂Te₅, the best-measured film, while one laboratory's films and two Te-rich glasses mostly read high. It followed the changes among bulk Ge–Ga–Se glasses, but among like tellurides it did worse than assuming none. Other temperatures are unchecked, and many such glasses soften or crystallise below 600 K.", "at_300_k_w_per_m_k": 0.16, "along_x_y_and_z_at_300_k_w_per_m_k": [0.135, 0.162, 0.185], "by_temperature_w_per_m_k": {"100 K": 0.143, "150 K": 0.153, "200 K": 0.157, "250 K": 0.159, "300 K": 0.16, "400 K": 0.162, "500 K": 0.162, "600 K": 0.163}}, "dielectric_response": {"method": "Perturbation theory in r²SCAN+rVV10 by our DFT code, on one shifted k-point, with the ions' part from the harmonic modes at Γ. One soft mode can dominate that part in a cell.", "known_error": "These weren't checked against measurements, and defect levels in a quenched cell's gap can inflate them. In 99 chalcogenide cells the electronic constant was a median 6% above that of a method in VASP, and the static one 9%. In this cell, the program warned that the k-points may be too few for this response.", "electronic_dielectric_constant": 8.88, "static_dielectric_constant": 14.1, "mean_born_charges_e": {"As": 0.93, "Ge": 2.35, "Se": -1.31}}, "run_times": ["r²SCAN+rVV10 relaxation, perturbation theory with a field and Allen–Feldman sums in our DFT code (100 atoms): 1,050 s on 16 vCPUs (AMD EPYC)."]}